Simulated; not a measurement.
{"material": "amorphous In₇₂Si₁₉Zn₉ oxide", "family": "amorphous oxide semiconductors", "design": {"base": "In", "second": "Si", "second_percent": 19, "third": "Zn", "third_percent": 9, "fourth": null, "fourth_percent": 0}, "nominal_atomic_percent": {"In": 28.24, "O": 60.78, "Si": 7.45, "Zn": 3.53}, "method": "One cell of this glass, which learned potentials quenched from the melt and DFT then relaxed. One cell's values scatter about the glass's. Springs kept the hot anions from pairing. So fast a quench leaves more disorder than a real glass has, and the composition may really crystallise or unmix. VASP then calculated the cells in r²SCAN+rVV10 at one k-point, without spin. A cell counts as relaxed if no force is over 0.15 eV/Å. A learned potential proposes how the ions follow a strain or a field, and directions in which it slides are pinned. That can leave one cell's modulus a fifth too high. The moduli are Voigt's averages, an upper bound. Neighbours are counted within 1.32 times the cation's usual distance to its three nearest anions, and their means are over the cations. The mean bond length averages each kind of bond's median. The formation energy is from the elements' crystals and molecules, whose runs had their own cutoff and k-meshes, with no correction. The electrons' responses are plain r²SCAN's. ε∞ is from our DFT code, by perturbation theory on a 3×3×3 mesh, with the cells as VASP had relaxed them. The ions' part of κ is VASP's, with Born charges from a finite field at one k-point. The spectrum is VASP's, of independent electrons on a 3×3×3 mesh, with the empty bands raised by HSE06's shift. Tauc's line is fitted where α is 30,000 to 200,000 per cm, and no gap is given where it ends well below the cells' lowest transitions. The index is at 633 nm, from our DFT code's ε∞, with that spectrum's dispersion.", "check_against_measurements": {"summary": "Against measurements on dense films and bulk glasses of oxides and oxynitrides, this method's mean error, and its root-mean-square error in a change, were: density 1% low and 5% (45 cases); Young's modulus 18% low and 21% (29 cases); index 1% high and 3% (34 cases); dielectric constant κ 3% low and 37% (76 cases); Tauc gap 13% low and 23% (31 cases, and 1 with no value). Over amorphous materials of all sorts, they were 1% high and 2% for 50 bond lengths, and 1% high and 13% for 53 coordination numbers. No formation energy or thermal conductivity was compared. Those cases had ε∞ from VASP's finite field at one k-point, so the index and κ with our DFT code's ε∞ haven't been compared with measurements.", "properties": {"density": {"bar": "met", "least_change_taken_as_resolved": "12%"}, "Young's modulus": {"bar": "missed, with an error in a change of 21% (23% among films), against a bar of 11% and 64% for predicting no change", "least_change_taken_as_resolved": "26%"}, "refractive index": {"bar": "missed, with an error in a change of 4.1% among films, against a bar of 3.5% and 19% for predicting no change", "least_change_taken_as_resolved": "7%"}, "dielectric constant κ": {"bar": "missed, with an error in a change of 37% (45% among films), against a bar of 15% and 90% for predicting no change", "least_change_taken_as_resolved": "57%"}, "mean bond length": {"bar": "missed, with an error in a change of 2.7% among films, against a bar of 2% and 22% for predicting no change", "least_change_taken_as_resolved": "4%"}, "mean coordination number": {"bar": "missed, with an error in a change of 13% (15% among films), against a bar of 10% and 69% for predicting no change", "least_change_taken_as_resolved": "17%"}}}, "atoms_in_the_cell": {"In": 28, "O": 61, "Si": 8, "Zn": 3}, "density_g_per_cm3": 5.708, "youngs_modulus_gpa": 97.682, "mean_coordination": 5.103, "mean_bond_length_angstrom": 2.054, "formation_energy_ev_per_atom": -2.047, "static_dielectric_constant": 12.752, "refractive_index": 1.97, "bulk_modulus_gpa": 85.629, "shear_modulus_gpa": 37.287, "electronic_dielectric_constant": 3.728, "hse06_gap_between_levels_at_gamma_ev": 2.744, "failures": [], "structure_from_the_learned_potential": {"cubic_cell_side_angstrom": 11.053, "positions_angstrom": {"In": [[4.059, 1.581, 7.98], [1.537, 3.855, 2.912], [7.86, 7.603, 8.367], [3.348, 0.755, 4.467], [2.939, 9.74, 1.708], [5.846, 10.31, 6.538], [0.44, 1.89, 5.276], [10.506, 9.853, 0.421], [9.242, 4.298, 10.855], [3.485, 2.18, 0.136], [5.825, 0.273, 1.928], [1.429, 6.883, 3.496], [9.982, 6.8, 1.518], [9.069, 1.471, 2.836], [2.743, 4.312, 8.889], [6.829, 4.029, 1.737], [0.327, 6.87, 8.963], [8.669, 11.024, 9.018], [0.786, 0.8, 8.311], [10.063, 7.237, 5.551], [6.257, 2.245, 4.957], [2.089, 9.38, 6.456], [0.135, 1.76, 0.459], [8.906, 10.489, 5.948], [9.27, 4.571, 3.708], [4.896, 9.725, 9.958], [0.04, 9.932, 3.571], [2.723, 6.018, 0.776]], "O": [[10.283, 6.435, 3.66], [4.985, 1.536, 3.402], [6.384, 8.884, 4.811], [2.482, 6.506, 9.726], [8.723, 9.468, 10.476], [9.835, 7.407, 7.593], [2.06, 7.675, 7.601], [2.248, 2.552, 4.494], [2.665, 7.682, 2.048], [4.158, 0.236, 0.608], [3.441, 5.048, 2.644], [2.355, 2.021, 9.251], [8.876, 5.299, 5.619], [10.112, 10.886, 7.528], [5.072, 2.541, 9.621], [4.407, 7.113, 4.174], [0.853, 5.541, 1.722], [5.179, 10.964, 8.401], [7.288, 0.63, 5.817], [10.534, 0.48, 10.008], [10.126, 0.514, 4.579], [1.72, 0.382, 6.258], [1.816, 2.423, 1.396], [7.541, 1.503, 9.62], [6.013, 5.573, 2.723], [7.095, 7.475, 10.244], [6.295, 9.664, 0.423], [7.08, 5.915, 7.478], [10.03, 6.221, 10.5], [7.617, 9.558, 7.63], [7.663, 10.975, 2.752], [4.697, 1.109, 6.036], [6.895, 3.613, 6.516], [10.651, 3.041, 3.677], [9.393, 2.604, 1.063], [3.961, 5.794, 7.81], [10.735, 3.265, 9.77], [4.758, 4.588, 4.907], [9.157, 4.256, 7.982], [0.547, 8.649, 10.022], [7.179, 4.016, 10.566], [1.53, 10.633, 0.246], [3.337, 4.266, 10.868], [4.595, 8.211, 8.521], [10.519, 0.232, 1.928], [0.856, 8.392, 4.996], [1.539, 5.197, 4.688], [4.728, 9.56, 2.91], [3.187, 8.847, 10.72], [9.25, 8.955, 4.609], [4.002, 9.439, 5.498], [8.685, 5.13, 1.754], [0.058, 2.558, 7.224], [11.035, 8.544, 1.973], [7.694, 3.047, 3.524], [6.172, 2.194, 0.883], [8.155, 8.143, 1.646], [0.764, 4.945, 8.096], [3.585, 3.433, 7.178], [2.176, 10.258, 8.641], [2.055, 10.581, 3.413]], "Si": [[3.394, 7.16, 8.443], [4.668, 5.571, 3.593], [1.879, 9.58, 10.086], [8.024, 4.73, 6.886], [10.698, 3.763, 8.23], [6.539, 2.505, 10.325], [4.859, 8.676, 4.273], [7.534, 8.625, 0.224]], "Zn": [[2.864, 4.166, 5.566], [5.289, 4.834, 6.849], [7.745, 9.115, 3.336]]}}, "structure_relaxed_by_dft": {"cubic_cell_side_angstrom": 11.029, "positions_angstrom": {"In": [[4.042, 1.448, 8.019], [1.488, 3.878, 2.903], [8.005, 7.539, 8.498], [3.35, 0.78, 4.484], [2.994, 9.76, 1.705], [5.841, 10.2, 6.577], [0.439, 1.902, 5.277], [10.588, 9.835, 0.362], [9.139, 4.321, 10.801], [3.417, 2.179, 0.18], [5.826, 0.335, 1.985], [1.435, 6.902, 3.437], [9.928, 6.802, 1.49], [9.06, 1.487, 2.851], [2.745, 4.217, 8.844], [6.805, 3.996, 1.774], [0.349, 6.847, 8.925], [8.611, 10.995, 8.985], [0.778, 0.745, 8.297], [10.074, 7.215, 5.519], [6.292, 2.182, 5.03], [2.073, 9.358, 6.405], [0.059, 1.815, 0.436], [8.911, 10.439, 5.947], [9.213, 4.586, 3.712], [5.171, 9.329, 9.791], [0.042, 9.933, 3.538], [2.719, 6.017, 0.722]], "O": [[10.251, 6.42, 3.621], [5.013, 1.596, 3.477], [6.365, 8.81, 4.862], [2.508, 6.504, 9.638], [8.786, 9.354, 10.416], [9.876, 7.39, 7.559], [1.969, 7.593, 7.471], [2.23, 2.564, 4.467], [2.655, 7.696, 1.966], [4.07, 0.374, 0.879], [3.402, 5.052, 2.606], [2.318, 1.97, 9.259], [8.847, 5.318, 5.636], [10.121, 10.749, 7.543], [5.038, 2.464, 9.627], [4.342, 7.089, 4.157], [0.818, 5.561, 1.629], [5.244, 10.855, 8.466], [7.304, 0.618, 5.977], [10.48, 0.494, 9.983], [10.111, 0.517, 4.584], [1.714, 0.397, 6.241], [1.72, 2.48, 1.382], [7.612, 1.606, 9.558], [5.983, 5.566, 2.721], [6.792, 7.761, 10.197], [6.392, 9.921, 0.41], [7.097, 5.928, 7.571], [9.797, 6.319, 10.358], [7.616, 9.464, 7.691], [7.633, 10.993, 2.899], [4.703, 1.009, 6.077], [6.886, 3.628, 6.526], [10.599, 3.056, 3.691], [9.296, 2.637, 1.071], [3.875, 5.692, 7.673], [10.709, 3.316, 9.803], [4.71, 4.57, 4.888], [9.137, 4.254, 8.0], [0.689, 8.588, 10.009], [7.082, 4.057, 10.53], [1.602, 10.604, 0.183], [3.335, 4.257, 10.821], [4.509, 8.145, 8.224], [10.48, 0.238, 1.889], [0.852, 8.388, 4.939], [1.523, 5.223, 4.661], [4.787, 9.5, 2.899], [3.367, 8.876, 10.661], [9.237, 8.923, 4.594], [3.968, 9.41, 5.464], [8.631, 5.15, 1.731], [0.011, 2.512, 7.246], [10.993, 8.53, 1.948], [7.675, 3.05, 3.566], [6.229, 2.177, 0.888], [8.084, 8.15, 1.654], [0.775, 4.906, 8.08], [3.564, 3.301, 7.148], [2.229, 10.207, 8.558], [2.061, 10.569, 3.413]], "Si": [[3.322, 7.078, 8.264], [4.625, 5.553, 3.58], [2.023, 9.544, 10.03], [8.005, 4.755, 6.915], [10.67, 3.742, 8.236], [6.523, 2.505, 10.298], [4.844, 8.636, 4.277], [7.517, 8.754, 0.27]], "Zn": [[2.834, 4.158, 5.57], [5.263, 4.754, 6.813], [7.702, 9.1, 3.373]]}}, "run_times": ["r²SCAN response to a field in our DFT code, 4 runs (99 to 100 atoms): 27 to 30 s each on one H100."]}